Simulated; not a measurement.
{"formula": "Y3Rh4Zn", "space_group": "R-3m", "property": "relaxed structure and formation energy", "method": {"name": "r²SCAN", "program": "dft", "known_error": "On alloys and other crystals with few anions or none in our tests, it missed measured formation enthalpies by 0.05 eV per atom and volumes by 1.5% on average. Its competing phases and elements may have used any of our builds. Put on one zero, their energies agreed within 0.13 meV per atom in nine of ten, but about one magnetic run in fifty ended in another state."}, "notes": ["A learned potential took the relaxation's first steps, and DFT finished it. No distortion of lower symmetry was looked for, except any that an order of spins or orbitals brings, so the crystal may be unstable against one.", "The hull is built from a list of measured and predicted phases of these elements, in the same method. Most of those were relaxed by a learned potential and then loosely by DFT, which in a few left the potential's cell as it was.", "In our tests the cohesive energies of 22 transition metals missed by 0.4 eV per atom on average, and a compound carries its elements' errors in proportion.", "The states at the Fermi level are averaged over about 0.1 eV.", "A label such as Y1 counts that element's sites, in the structure's order.", "The formation energy is relative to hcp Y (ferromagnetic in r²SCAN, unlike the real metal; the moments lower that metal by about 40 meV per Y atom), fcc Rh and hcp Zn.", "Our list of phases has no other structure of this formula, so none was compared."], "structure": {"cell": {"a": 4.686, "c": 22.944}, "sites": [["Y", "3a", 0, 0, 0], ["Y", "6c", 0, 0, 0.2422], ["Rh", "6c", 0, 0, 0.1245], ["Rh", "6c", 0, 0, 0.3784], ["Zn", "3b", 0, 0, 0.5]], "relaxed_in": "r²SCAN", "before_relaxation": {"source": "a guess, made by putting other elements into a known structure and scaling its cell", "space_group": "R-3m", "cell": {"a": 4.712, "c": 23.048}, "sites": [["Y", "3a", 0, 0, 0], ["Y", "6c", 0, 0, 0.2447], ["Rh", "6c", 0, 0, 0.124], ["Rh", "6c", 0, 0, 0.3757], ["Zn", "3b", 0, 0, 0.5]]}}, "values": {"formation_energy_eV_per_atom": -0.762, "energy_above_hull_meV_per_atom": 38, "cohesive_energy_eV_per_atom": 5.21, "band_gap_eV": 0.0, "states_at_fermi_level_per_eV_per_atom": 0.32, "unenhanced_sommerfeld_coefficient_mJ_per_K2_per_mol_of_atoms": 0.75, "density_g_per_cm3": 8.49, "volume_Å3_per_atom": 18.18, "magnetic_order": "none", "dimensions_of_bonding": 3, "is_polar": false, "nearest_neighbours_Å": {"Y–Rh": 2.7, "Rh–Zn": 2.79}, "neighbours": {"Y1": "8 Rh (2 at 2.86 and 6 at 2.90 Å) and 6 Y at 3.42 Å", "Y2": "8 Rh at 2.70 to 3.12 Å, 3 Zn at 3.21 Å and 3 Y at 3.42 Å", "Rh1": "5 Y (1 at 2.70, 3 at 2.81 and 1 at 2.86 Å), 3 Zn at 2.87 Å and 6 Rh (3 at 3.26 and 3 at 3.33 Å)", "Rh2": "1 Zn at 2.79 Å, 7 Y (6 at 2.90 and 1 at 3.12 Å) and 6 Rh (3 at 3.26 and 3 at 3.40 Å)", "Zn": "8 Rh (2 at 2.79 and 6 at 2.87 Å) and 6 Y at 3.21 Å"}, "lowest_mixture_of_other_formulas": [{"formula": "Y2Rh2Zn", "space_group": "Immm", "share_of_atoms": 0.625, "formation_energy_eV_per_atom": -0.816, "structure_is_from": "OQMD"}, {"formula": "YRh2", "space_group": "Fd-3m", "share_of_atoms": 0.375, "formation_energy_eV_per_atom": -0.774, "structure_is_from": "the Materials Project"}], "energy_above_that_mixture_meV_per_atom": 38}, "notes_on_the_results": {"notes": ["No lower state came from starting with parallel spins."]}, "run_times": {"relaxation_and_ground_state": ["The learned potential PET-MAD, first guess at the structure, which DFT may not use (8 atoms): 11 s on 4 vCPUs (Intel Xeon).", "r²SCAN single point, 5 runs (8 atoms): from 6 s (64 k-points, spin-polarised) to 19 s (784 k-points) on 4 vCPUs, summing to 65 s.", "r²SCAN relaxation (8 atoms, 256 k-points, 5 steps): 19 s on 4 vCPUs (AMD EPYC).", "r²SCAN single point with band energies (8 atoms, 338 k-points, bands at 154 k-points): 20 s on 4 vCPUs (AMD EPYC).", "Together these used 7.7 vCPU-minutes."]}}